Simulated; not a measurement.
{"formula": "Nb4GaC2As", "space_group": "P-6m2", "property": "optical response and colour of a metal", "method": {"name": "r²SCAN", "program": "dft", "known_error": "In our tests on 21 metals, its reflectance near 633 nm missed the measured one by 4 percentage points in the median, but by 19 to 28 in copper, TiN and AuAl₂, and in an earlier test by 38 in VN."}, "notes": ["The spectrum is that of independent particles, without local fields or spin–orbit coupling. The free electrons' damping isn't calculated, but taken as 0.1 eV. The transitions between bands are smeared by 0.1 eV, and their lifetimes, which would smooth peaks and dips, are left out.", "A reflectance is a flat surface's at normal incidence, and the colour is that of its mirror reflection in daylight. They and ε are means over polarisations. The film is free-standing and has that mean ε, and the sunlight is AM1.5G. The sphere is far smaller than the wavelength, and a value for a range is a mean over photon energy. The dip is the lowest clear local minimum from 390 to 750 nm, and its place is only rough.", "The lowest plasmon is taken as the first energy at which ε₁ rises through zero with an ε₂ under 2, or under 5 if that zero is sharp. The strongest peak of energy loss can lie far higher. Over 8 eV ε₁ often grazes zero, so the plasmon can be many eV wide, and another zero could have counted. Its energy hasn't been tested against measurement."], "values": {"unscreened_plasma_energy_of_free_electrons_eV": 4.23, "least_unscreened_plasma_energy_over_polarisations_eV": 2.34, "polarisation_of_plasmon_and_onset": "across c", "lowest_plasmon_eV": 21.24, "interband_onset_eV": null, "reflectance_percent": {"450 nm": 50, "550 nm": 52, "633 nm": 49, "650 nm": 49}, "permittivity_at_633_nm": {"ε1": 4.3, "ε2": 21}, "dip_in_reflectance": {"wavelength_nm": 630, "reflectance_percent": 49}, "interband_ε2": {"0.5 eV": 61, "0.75 eV": 50, "1 eV": 34, "1.25 eV": 23, "1.5 eV": 21, "2 eV": 20, "3 eV": 16, "5 eV": 9.8}, "colour_CIELAB": {"L*": 77, "a*": -3, "b*": 1, "C*": 3}, "sunlight_absorbed_by_an_opaque_piece_percent": 44, "daylight_through_a_10_nm_film_percent": 21, "width_of_hyperbolic_range_eV": 0.06, "absorption_of_a_small_sphere_in_water_um2_per_um3": {"400 to 700 nm": 12, "700 to 1350 nm": 5.6}, "mean_interband_ε2_from_800_to_2500_nm": 36}, "structure": {"cell": {"a": 3.256, "c": 12.576}, "sites": [["Nb", "2g", 0, 0, 0.3514], ["Nb", "2h", "1/3", "2/3", 0.1665], ["Ga", "1a", 0, 0, 0], ["C", "2i", "2/3", "1/3", 0.2566], ["As", "1d", "1/3", "2/3", 0.5]], "relaxed_in": "r²SCAN", "starting_structure": "a calculated one from the Open Quantum Materials Database"}, "ground_state": {"method": "r²SCAN", "program": "dft", "energy_above_hull_meV_per_atom": 18, "magnetic_order": "none"}, "notes_on_the_results": {"notes": ["The free electrons' plasma energy is 4.23 eV (4.9 across c and 2.3 along c). The plasmon is given for light polarised across c, where the crystal conducts best. That polarisation's ε₁ first rises through zero at 0.94 eV, but with an ε₂ of 34 that is too damped to count as a plasmon. The lowest zero that is sharp, or has little loss, is the plasmon at 21.24 eV.", "Up to 8 eV, the mean ε₂ of the transitions between bands has a local peak of 60 at 0.5 eV. For light polarised across c, the ε₂ of the transitions between bands is already over 1 at 0.3 eV, the lowest energy that is looked at, so no onset is given. A clear window, in which it stays under 1 just above the plasmon, is looked for only where the plasmon lies under 5 eV.", "At 633 nm, by axis, ε is 7.7 + 14i across c and −2.3 + 35i along c. Depending on the polarisation, it reflects 42% across c and 63% along c, a contrast of 22 points by the unrounded values.", "The absorption of a small sphere of it in water has no strong, clear peak between 0.5 and 5 eV, but rises to 44 μm² per μm³ by 5 eV. The sphere's plasmon needs ε₁ near −3.5 and a small ε₂.", "From 0.3 eV, the lowest energy that is looked at, to 0.36 eV the crystal is hyperbolic: ε₁ is negative for one polarisation and positive for another, and in both larger in size than ε₂. The loss matters least at 0.30 eV, where ε is −190 + 92i across c and 94 + 76i along c. Its upper end is set by the positive ε₁, and just beyond it ε is 104 + 109i along c."]}, "run_times": {"this_property": ["r²SCAN single point with independent-particle optics (8 atoms, 676 k-points, 102 bands, k·p interpolation between the k-points): 62 s on 4 vCPUs (AMD EPYC)."]}}